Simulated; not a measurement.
{"formula": "SrCa2Pd7B2", "space_group": "R-3m", "property": "orbital make-up of the electronic states", "method": {"name": "r²SCAN, with Löwdin's projections of the states", "program": "our DFT code", "known_error": "In our tests on 61 crystals, our DFT code and VASP agreed within 0.05 eV on a centre and 1 point on a share nine times in ten, but another choice of orbitals often changes a share by 10 to 60% of itself, and typically moves a centre by 0.1 eV, or by 0.3 for an early metal's d and 0.7 for a metal's p."}, "notes": ["Our DFT code projects the states on free atoms' orbitals, made orthogonal by Löwdin's method, and our own script averages over energy, so counts and shares are approximate.", "A shell's centre is the mean energy of the middle 80% of its filled states, over all its element's atoms, and its marks are the means around their 10% and 90% points. Its count includes its share of the bonds, so a formally empty shell has one too.", "Energies are from the Fermi level, and states are counted down to −12 eV, or −17 for B 2p. A shell may have gaps between its marks, so its centre is a mean and needn't be a level. Weight in a distant band can pull a mark far out, and the centre too.", "Densities of states are of both spins, and are converged to about 5%, except beside narrow peaks and in dips. Those at the Fermi level are averaged over about 0.1 eV, so beside a steep edge they take in its tail.", "The rest of the states lies in shells that aren't named, such as most elements' outer s, or in no orbital, as between the atoms. Most metals' empty p shells aren't projected on, so their neighbours' counts and shares take in part of that weight.", "The empty d shells of Sr and Ca are projected on for the shares, and not for the counts.", "The d shells of Sr and Ca are wide enough to take in part of the neighbours' states, so their weight at the Fermi level can be too high."], "values": {"filled_shells": {"Pd 4d": {"electrons_per_atom": 9.3, "centre_eV": -3.37, "lower_mark_eV": -5.3, "upper_mark_eV": -1.7}, "B 2p": {"electrons_per_atom": 2.4, "centre_eV": -4.49, "lower_mark_eV": -6.2, "upper_mark_eV": -0.8}}, "states_at_the_fermi_level_per_eV_per_atom": 0.22, "mean_states_per_eV_per_atom_in_ranges_from_the_fermi_level": {"−1.5 to 0 eV": 0.41, "−0.3 to 0 eV": 0.21, "0 to 0.3 eV": 0.27, "0 to 1.5 eV": 0.39}, "shares_at_the_fermi_level_percent": {"Pd 4d": 27, "B 2p": 23, "Ca 3d": 15, "Sr 4d": 5, "the rest": 30}, "states_at_the_fermi_level_per_eV_per_atom_of_its_element": {"Sr 4d": 0.12, "Ca 3d": 0.2, "Pd 4d": 0.1, "B 2p": 0.31}}, "structure": {"cell": {"a": 5.553, "c": 22.786}, "sites": [["Sr", "3a", 0, 0, 0], ["Ca", "6c", 0, 0, 0.1466], ["Pd", "3b", 0, 0, 0.5], ["Pd", "18h", 0.1659, 0.8341, 0.3981], ["B", "6c", 0, 0, 0.3318]], "relaxed_in": "r²SCAN", "starting_structure": "a calculated one from the Open Quantum Materials Database"}, "ground_state": {"method": "r²SCAN", "program": "our DFT code", "energy_above_hull_meV_per_atom": 47, "magnetic_order": "none"}, "notes_on_the_results": {"notes": ["Within 1.5 eV of the Fermi level the density of states, per eV and atom and averaged over about 0.1 eV, is highest (0.83) at the lower end of that range. Within 1.5 eV of the Fermi level it is lowest (0.18) at −0.10 eV."]}, "run_times": {"this_property": ["Our DFT code, r²SCAN single point with density of states, 2 runs (12 atoms, 8×8×8 k-mesh, 14×14×14 k-mesh for the density of states): 33 to 51 s each on 16 vCPUs.", "Of these, the runs added for the analysis of the shells (methods run: r²SCAN) used 8.8 vCPU-minutes.", "Of these, the runs added for the analysis of the Fermi level (methods run: r²SCAN) used 14 vCPU-minutes.", "A calculation may also rest on runs that weren't added for it."]}}